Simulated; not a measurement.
{"formula": "Rb2GeS3", "space_group": "C2/m", "property": "electric field gradients and quadrupole couplings", "method": {"name": "r²SCAN+rVV10", "program": "dft", "known_error": "In our tests on 74 crystals, 83 quadrupole couplings of various elements lay typically 10% from the measured ones, and within 25% four times in five, though small ones can be far off."}, "notes": ["The gradients are for atoms at rest. Vzz is the tensor's principal value of largest size. A coupling is the size of eQVzz/h, for the isotope's tabulated quadrupole moment Q (Stone, IAEA, INDC(NDS)-0833, 2021). A site's number counts its element's sites in the structure's order.", "The remaining notes are on the crystal's structure and ground state.", "The gap in r²SCAN+rVV10 is typically 20 to 30% too narrow, by our tests."], "caution": "The crystal's structure or ground state is in some doubt; see the notes after the results.", "values": {"sites": {"Rb1": {"Vzz_1e21_V_per_m2": 3.59, "asymmetry": 0.32, "Vzz_axis": "at 44° to its shortest bond (to S)", "isotope": "87Rb", "quadrupole_coupling_size_MHz": 11.6, "highest_NQR_line_MHz": 5.89}, "Rb2": {"Vzz_1e21_V_per_m2": 3.18, "asymmetry": 0.16, "Vzz_axis": "at 66° to its shortest bond (to S)", "isotope": "87Rb", "quadrupole_coupling_size_MHz": 10.3, "highest_NQR_line_MHz": 5.16}, "Ge": {"Vzz_1e21_V_per_m2": -9.33, "asymmetry": 0.78, "isotope": "73Ge", "quadrupole_coupling_size_MHz": 44.2, "highest_NQR_line_MHz": 6.99}, "S1": {"Vzz_1e21_V_per_m2": -14.3, "asymmetry": 0.53, "isotope": "33S", "quadrupole_coupling_size_MHz": 24.0, "highest_NQR_line_MHz": 12.6}, "S2": {"Vzz_1e21_V_per_m2": 16.4, "asymmetry": 0.15, "isotope": "33S", "quadrupole_coupling_size_MHz": 27.5, "highest_NQR_line_MHz": 13.8}, "S3": {"Vzz_1e21_V_per_m2": 17.0, "asymmetry": 0.11, "isotope": "33S", "quadrupole_coupling_size_MHz": 28.5, "highest_NQR_line_MHz": 14.3}}}, "structure": {"cell": {"a": 13.328, "b": 6.864, "c": 9.581, "beta": 124.89}, "sites": [["Rb", "4i", 0.082, 0, 0.3626], ["Rb", "4i", 0.3059, 0, 0.1844], ["Ge", "4i", 0.3804, 0, 0.8144], ["S", "4g", 0, 0.2552, 0], ["S", "4i", 0.2035, 0, 0.7739], ["S", "4i", 0.3873, 0, 0.5949]], "relaxed_in": "r²SCAN+rVV10", "starting_structure": "a measured one from the Crystallography Open Database"}, "ground_state": {"method": "r²SCAN+rVV10", "program": "dft", "energy_above_hull_meV_per_atom": 0, "magnetic_order": "none"}, "notes_on_the_results": {"notes": ["The remaining notes are on the crystal's structure and ground state.", "Learned potentials relaxed some other structures of this formula and put them higher, and DFT didn't calculate them, so one may still be lower."]}, "run_times": {"this_property": ["r²SCAN+rVV10 single point with electric field gradients (12 atoms, 108 k-points): 8 s on 16 vCPUs (AMD EPYC)."]}}